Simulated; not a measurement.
{"series": "Exchange of Cp in MCp(cod) with NH3, in the gas", "what_changes": "the central atom, M", "about": "These values are gathered from the members' own records, and the series may have further members that aren't given here. A pair of members is compared in the methods that have both. The methods disagree on it if two put it in opposite orders, each by more than any stated margin, and it's otherwise too close to tell if one is within that margin. Signs are counted likewise. A percentage is null where the mean size is within the margin. Agreement between methods doesn't show that they're right.", "quantities": [{"quantity": "the reaction's enthalpy at 298 K, in kJ/mol", "methods_and_checks": ["Single points, in Gaussian bases, on PBE0-D3(BJ) structures, with shared vibrational and spin–orbit terms. CCSD(T) is in a triple-zeta basis, with MP2's correction to quadruple zeta. A member may never have been made. The check that follows covers only the members that are marked as within it. On 30 measured exchange enthalpies (nearly all the mean, per ligand, of replacing all of a centre's halides, methyls or hydrides with HF or water), ωB97M-V is off by a mean of 5 kJ/mol (11%), and passes the marks that were set beforehand."], "members": [{"member": "CoCp(cod)", "note": "ωB97M-V's reaction energy is 71 kJ/mol below CCSD(T)'s 240 (both electronic), so the main value is unsure. The methods disagree on the spin of Co(NH2)(cod): the broken-symmetry singlet (a mixture of spins, with ⟨S²⟩ = 0.62 in ωB97M-V) is lower in ωB97M(2). Every value is for the triplet. Its own record has more doubts.", "ωB97M-V": 161.1, "PBE0-D3(BJ)": 155.3, "r²SCAN-D4": 197.8, "ωB97M(2)": 358.9, "CCSD(T)": 232.0}, {"member": "RhCp(cod)", "ωB97M-V": 212.3, "PBE0-D3(BJ)": 206.6, "r²SCAN-D4": 199.4, "ωB97M(2)": 236.7, "CCSD(T)": 219.8}, {"member": "IrCp(cod)", "note": "By the learned potential, Ir(NH2)(cod) has a rearranged form, with 1 C–H bond broken, that is about 12 kJ/mol lower. The values are for the intact form.", "ωB97M-V": 232.5, "PBE0-D3(BJ)": 223.0, "r²SCAN-D4": 208.2, "ωB97M(2)": 250.2, "CCSD(T)": 226.2}], "agreement": {"margin": 4.0, "all methods": {"on_each_member's_sign": {"agree": 3, "disagree": 0}, "on_each_pair's_order": {"agree": 1, "disagree": 2}}, "PBE0-D3(BJ) against ωB97M-V": {"on_each_member's_sign": {"agree": 3, "disagree": 0}, "on_each_pair's_order": {"agree": 3, "disagree": 0}, "mean_difference": -7.0, "mean_absolute_difference_as_percent_of_the_mean_size": 3.5, "mean_absolute_difference_in_changes_between_members_as_percent_of_their_mean_size": 5.3}, "r²SCAN-D4 against ωB97M-V": {"on_each_member's_sign": {"agree": 3, "disagree": 0}, "on_each_pair's_order": {"agree": 2, "disagree": 0, "too_close_to_tell": 1}, "mean_difference": -0.167, "mean_absolute_difference_as_percent_of_the_mean_size": 12.2, "mean_absolute_difference_in_changes_between_members_as_percent_of_their_mean_size": 85.4}, "ωB97M(2) against ωB97M-V": {"on_each_member's_sign": {"agree": 3, "disagree": 0}, "on_each_pair's_order": {"agree": 1, "disagree": 2}, "mean_difference": 80.0, "mean_absolute_difference_as_percent_of_the_mean_size": 39.6, "mean_absolute_difference_in_changes_between_members_as_percent_of_their_mean_size": 252.2}, "CCSD(T) against ωB97M-V": {"on_each_member's_sign": {"agree": 3, "disagree": 0}, "on_each_pair's_order": {"agree": 1, "disagree": 2}, "mean_difference": 24.0, "mean_absolute_difference_as_percent_of_the_mean_size": 14.0, "mean_absolute_difference_in_changes_between_members_as_percent_of_their_mean_size": 108.1}}}, {"quantity": "the saddle point's enthalpy over the separate reactants at 298 K, in kJ/mol", "methods_and_checks": ["Single points, in Gaussian bases, on PBE0-D3(BJ) structures, with shared vibrational and spin–orbit terms. CCSD(T) is in a triple-zeta basis, with MP2's correction to quadruple zeta. A member may never have been made. The check that follows covers only the members that are marked as within it. A check on 9 measured activation energies (of β-hydride elimination from alkyls of B, Al and Ga, and of the decay of SiH4, Si2H6 and GeH4) missed its marks, as only 5 gave a saddle in PBE0. With ωB97M-V added for such saddles, 9 of the same cases give one, and ωB97M-V is off by a mean of 10 kJ/mol (6.3%), and most on Si2H6, whose saddle lies under its products. Its changes between like molecules are 83% off, and too few are clear for a verdict. Any complex of the two reactants isn't calculated here. Where a Lewis acid meets a base such as NH3 or H2O, the barrier from their complex can be higher by 100 kJ/mol or more."], "members": [{"member": "CoCp(cod)", "note": "The saddle is a singlet, and leads to products of that spin or to their complex. Reaching the triplet product needs a change of spin, and a saddle in that spin may lie lower. ωB97M-V's reaction energy is 71 kJ/mol below CCSD(T)'s 240 (both electronic), so the main value is unsure. Its own record has more doubts.", "ωB97M-V": 209.3, "PBE0-D3(BJ)": 195.9, "r²SCAN-D4": 196.6, "ωB97M(2)": 267.2, "CCSD(T)": 225.6}, {"member": "RhCp(cod)", "note": "In enthalpy the saddle lies below the separate products, so parting those takes more than this barrier.", "ωB97M-V": 157.6, "PBE0-D3(BJ)": 145.7, "r²SCAN-D4": 129.7, "ωB97M(2)": 168.5, "CCSD(T)": 160.4}, {"member": "IrCp(cod)", "note": "PBE0-D3(BJ) gave no saddle here that could be followed down to both sides, so for this barrier the structures and vibrations of the saddle and the reactants are ωB97M-V's. In enthalpy the saddle lies below the separate products, so parting those takes more than this barrier. By the learned potential, Ir(NH2)(cod) has a rearranged form, with 1 C–H bond broken, that is about 12 kJ/mol lower. The values are for the intact form.", "ωB97M-V": 150.4, "PBE0-D3(BJ)": 127.4, "r²SCAN-D4": 104.9, "ωB97M(2)": 149.2, "CCSD(T)": 140.9}], "agreement": {"margin": 4.0, "all methods": {"on_each_member's_sign": {"agree": 3, "disagree": 0}, "on_each_pair's_order": {"agree": 3, "disagree": 0}}, "PBE0-D3(BJ) against ωB97M-V": {"on_each_member's_sign": {"agree": 3, "disagree": 0}, "on_each_pair's_order": {"agree": 3, "disagree": 0}, "mean_difference": -16.1, "mean_absolute_difference_as_percent_of_the_mean_size": 9.3, "mean_absolute_difference_in_changes_between_members_as_percent_of_their_mean_size": 18.8}, "r²SCAN-D4 against ωB97M-V": {"on_each_member's_sign": {"agree": 3, "disagree": 0}, "on_each_pair's_order": {"agree": 3, "disagree": 0}, "mean_difference": -28.7, "mean_absolute_difference_as_percent_of_the_mean_size": 16.6, "mean_absolute_difference_in_changes_between_members_as_percent_of_their_mean_size": 55.7}, "ωB97M(2) against ωB97M-V": {"on_each_member's_sign": {"agree": 3, "disagree": 0}, "on_each_pair's_order": {"agree": 3, "disagree": 0}, "mean_difference": 22.5, "mean_absolute_difference_as_percent_of_the_mean_size": 13.5, "mean_absolute_difference_in_changes_between_members_as_percent_of_their_mean_size": 100.3}, "CCSD(T) against ωB97M-V": {"on_each_member's_sign": {"agree": 3, "disagree": 0}, "on_each_pair's_order": {"agree": 3, "disagree": 0}, "mean_difference": 3.2, "mean_absolute_difference_as_percent_of_the_mean_size": 5.5, "mean_absolute_difference_in_changes_between_members_as_percent_of_their_mean_size": 43.8}}}]}